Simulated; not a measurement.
{"formula": "CdCN2", "space_group": "R-3m", "property": "point defect", "of": {"defect": "Cd vacancy"}, "method": {"name": "r²SCAN supercell at one k-point, searched from several starting structures in PBEsol, corrected for its size, and set against HSE06's band edges", "program": "VASP 6.6.1, with our DFT code for the band edges and the permittivity, and pydefect 0.10.1 for the correction", "known_error": "This sort of defect wasn't checked systematically, but donors' levels deeper than 0.1 eV were 0.4 eV from measured ones on average, and anion vacancies' 0.6 eV; formation energies were 0.5 eV off for Schottky and Frenkel pairs, nearly all in halides, and a like calculation of neutral oxygen vacancies was 0.8 eV off."}, "notes": ["Charges from +2 to −2 were calculated, in a supercell of 64 atoms whose images lie 9.5 Å apart. There, at one mean-value k-point, away from Γ, VASP relaxed 22 defect structures with PBEsol, and then, with r²SCAN, the best at each charge that the defect held. A relaxation stops, often at its first step in the second functional, once it is predicted to gain under 4 meV more in the first or 8 meV in the second, and that gain is counted. One that runs out of steps may have up to 50 meV left. The size correction (after Kumagai and Oba) uses a static permittivity of 8.1 to 16.9 by axis.", "At a charge of 0 or above, the vacancy's holes can bond the anions around it in many ways. So further starting structures brought those anions together, or moved one towards the empty site. The most promising new structures, if any, were also relaxed in r²SCAN, and count where it finds them clearly lower. A still lower one isn't ruled out.", "The remaining notes are on the crystal's structure and ground state.", "The gap in r²SCAN is typically 20 to 30% too narrow, by our tests."], "caution": "Some of these results are doubtful; see the notes after them.", "values": {"host_band_gap_eV": 3.63, "stable_charges": [0, -2], "further_charges_may_be_stable": true, "transition_levels": [{"charges": "0/-2", "above_valence_band_eV": 0.57, "below_conduction_band_eV": 3.06}], "formation_energy_with_fermi_level_at_valence_band_top_eV": {"+2": 4.52, "+1": 5.13, "0": 4.18, "-2": 5.32}, "formation_energy_with_fermi_level_in_mid_gap_eV": 1.69, "growth_for_these_energies": {"chemical_potentials_from_elements_at_0_K_eV": {"Cd": 0.0}, "in_equilibrium_with": ["elemental C", "elemental Cd"]}}, "structure": {"cell": {"a": 3.547, "c": 14.549}, "sites": [["Cd", "3a", 0, 0, 0], ["C", "3b", 0, 0, 0.5], ["N", "6c", 0, 0, 0.4156]], "relaxed_in": "r²SCAN", "starting_structure": "a measured one from the Crystallography Open Database"}, "ground_state": {"method": "r²SCAN", "program": "our DFT code", "energy_above_hull_meV_per_atom": 0, "magnetic_order": "none"}, "notes_on_the_results": {"notes": ["Aligned by the mean electrostatic potential, HSE06's valence-band top lies 0.48 eV below r²SCAN's, and its conduction-band bottom 0.36 eV above r²SCAN's, whose gap is 2.79 eV with the supercell's settings. Unless it is said below, a deep level stays put while those edges move, so its depth changes by that edge's shift.", "The level (0/−2) is where those two charges cross, but the charge −1 may be stable between them, since no state was found that holds its hole, but with a calculated band mass of 0.71 free-electron masses that would be bound too tightly for a hydrogen-like model. The charge of 0 may not be stable at all, since the state at a charge of −1 may lie lower. No positive state was found to be stable in the gap (though the crossing (+2/0) lies only 0.17 eV inside the valence band).", "At a charge of −2, its 6 nearest N (at first 2.37 Å away) move about 0.25 Å outwards. At a charge of 0, one N atom nearby moves 1.9 Å, into the empty site, and then has 1 N at 1.11 Å, while one other N atom moves 1.6 Å towards the site.", "At a charge of +2 it or the atoms near it can rearrange, but the best such structure that was found misses being stable by 0.34 eV where it comes nearest: one N atom nearby moves 3.1 Å, into the empty site, and then has 2 N at 1.32 Å.", "By these energies the crystal can't form from N₂ at 1000 K and 1 bar (−1.03 eV for N), so the growth that needs the least of that gas is taken, whether or not it is the best.", "These further numbers aren't settled. By r²SCAN's own states, at +2, +1, 0, −1 and −2, (−1/−2) lies 1.89 eV inside the valence band.", "With the Fermi level less than 0.97 eV below the conduction-band bottom its energy is below zero, so it would form until it had pushed the Fermi level back.", "Only the nearest neighbours are listed, so longer bonds may be left out. HSE06 often makes so wide a gap too narrow, by a few tenths of an eV or, in the widest, by over 2 eV, so levels may lie further from one edge or both than is given, and one just inside the true gap may be missed. The edges' error also passes into the formation energies of charged states, and of those with a shallow or localised carrier."]}, "run_times": {"this_property": ["Our DFT code, r²SCAN single point (4 atoms, 196 k-points): 4 s on 4 vCPUs (AMD EPYC).", "Our DFT code, HSE06 single point with band energies (4 atoms, 196 k-points, bands at 2 k-points): 13 s on 16 vCPUs (AMD EPYC).", "Our DFT code, r²SCAN single point with band energies (4 atoms, 320 k-points, bands at 4 k-points): 4 s on 4 vCPUs (AMD EPYC).", "Our DFT code, r²SCAN DFPT Γ-point phonons, permittivity and Born charges with their ground state (4 atoms, 320 k-points, further k-points of its own for the field's response): 14 s on 4 vCPUs (AMD EPYC).", "pydefect, finite-size charge corrections, 19 runs: 1 to 3 s each on 4 vCPUs, summing to 47 s.", "Its runs, timed or not, include those on the perfect crystal, and any on an element, but not those behind its hull of competing phases."]}}